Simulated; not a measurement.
{"formula": "Ca2ScZrBi4", "space_group": "P2/m", "property": "orbital make-up of the electronic states", "method": {"name": "r²SCAN+rVV10, with Löwdin's projections of the states", "program": "our DFT code", "known_error": "In our tests on 61 crystals, our DFT code and VASP agreed within 0.05 eV on a centre and 1 point on a share nine times in ten, but another choice of orbitals often changes a share by 10 to 60% of itself, and typically moves a centre by 0.1 eV, or by 0.3 for an early metal's d and 0.7 for a metal's p."}, "notes": ["Our DFT code projects the states on free atoms' orbitals, made orthogonal by Löwdin's method, and our own script averages over energy, so counts and shares are approximate.", "A shell's centre is the mean energy of the middle 80% of its filled states, over all its element's atoms, and its marks are the means around their 10% and 90% points. Its count includes its share of the bonds, so a formally empty shell has one too.", "Energies are from the Fermi level, and states are counted down to −17 eV. A shell may have gaps between its marks, so its centre is a mean and needn't be a level. Weight in a distant band can pull a mark far out, and the centre too.", "Densities of states are of both spins, and are converged to about 5%, except beside narrow peaks and in dips. Those at the Fermi level are averaged over about 0.1 eV, so beside a steep edge they take in its tail.", "The rest of the states lies in shells that aren't named, such as most elements' outer s, or in no orbital, as between the atoms. Most metals' empty p shells aren't projected on, so their neighbours' counts and shares take in part of that weight.", "The empty d shell of Ca is projected on for the shares, and not for the counts.", "The d shells of Ca and Sc are wide enough to take in part of the neighbours' states, so their weight in the filled states and at the Fermi level can be too high.", "These states are calculated without spin–orbit coupling, which would split Bi 6p."], "values": {"filled_shells": {"Sc 3d": {"electrons_per_atom": 1.7, "centre_eV": -1.43, "lower_mark_eV": null, "upper_mark_eV": -0.6}, "Zr 4d": {"electrons_per_atom": 2.8, "centre_eV": -1.91, "lower_mark_eV": null, "upper_mark_eV": -0.8}, "Bi 6s": {"electrons_per_atom": 1.7, "centre_eV": -10.38, "lower_mark_eV": -10.9, "upper_mark_eV": -9.3}, "Bi 6p": {"electrons_per_atom": 4.2, "centre_eV": -1.8, "lower_mark_eV": -3.3, "upper_mark_eV": -0.5}}, "states_at_the_fermi_level_per_eV_per_atom": 0.26, "mean_states_per_eV_per_atom_in_ranges_from_the_fermi_level": {"−1.5 to 0 eV": 0.85, "−0.3 to 0 eV": 0.35, "0 to 0.3 eV": 0.22, "0 to 1.5 eV": 0.33}, "shares_at_the_fermi_level_percent": {"Bi 6p": 63, "Ca 3d": 13, "Zr 4d": 12, "Sc 3d": 9, "Bi 6s": 1, "the rest": 3}, "states_at_the_fermi_level_per_eV_per_atom_of_its_element": {"Ca 3d": 0.13, "Sc 3d": 0.19, "Zr 4d": 0.26, "Bi 6s": 0.003, "Bi 6p": 0.33}}, "structure": {"cell": {"a": 7.462, "b": 4.298, "c": 7.832, "beta": 108.42}, "sites": [["Ca", "1a", 0, 0, 0], ["Ca", "1e", 0.5, 0.5, 0], ["Sc", "1f", 0, 0.5, 0.5], ["Zr", "1g", 0.5, 0, 0.5], ["Bi", "2m", 0.2432, 0, 0.7272], ["Bi", "2n", 0.2578, 0.5, 0.2725]], "relaxed_in": "r²SCAN+rVV10", "starting_structure": "a calculated one from the Alexandria database"}, "ground_state": {"method": "r²SCAN+rVV10", "program": "our DFT code", "energy_above_hull_meV_per_atom": 16, "magnetic_order": "none"}, "notes_on_the_results": {"notes": ["Part of Sc 3d lies far down, among the s bands, which pull its lower mark down to −5.7 eV, so that isn't given as a value.", "Part of Zr 4d lies far down, among the s bands, which pull its lower mark down to −5.9 eV, so that isn't given as a value.", "Within 1.5 eV of the Fermi level the density of states, per eV and atom and averaged over about 0.1 eV, is highest (1.28) at the lower end of that range. Within 1.5 eV of the Fermi level it is lowest (0.15) at +0.60 eV."]}, "run_times": {"this_property": ["Our DFT code, r²SCAN+rVV10 single point with density of states, 2 runs (8 atoms, 200 k-points, 1,350-point k-mesh for the density of states): 35 to 45 s each on 16 vCPUs (AMD EPYC).", "Of these, the runs added for the analysis of the shells (methods run: r²SCAN+rVV10) used 12 vCPU-minutes.", "Of these, the runs added for the analysis of the Fermi level (methods run: r²SCAN+rVV10) used 9.3 vCPU-minutes.", "A calculation may also rest on runs that weren't added for it."]}}